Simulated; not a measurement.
{"formula": "CsLiN2H4S2O6", "space_group": "P-1", "property": "Seebeck coefficient against doping and temperature", "of": {"carriers": "electrons"}, "method": {"name": "Boltzmann equation at a constant relaxation time, on r²SCAN's bands with spin–orbit coupling", "program": "The DFT code and BoltzTraP2 26.3.1", "known_error": "In our only tests with gaps over 1 eV in r²SCAN, on three oxides and TiCoSb, whose gaps reach 2.2 eV, it fell short of all 14 measured coefficients, typically by a third. Our checks add no k-points between the lines that a note describes, so a value can occasionally be off by several times what they show, above all where many bands cross near an edge, as in a supercell."}, "notes": ["Each mass is that of one parabolic band with as many electrons and the same conductivity or Seebeck coefficient.", "The values without an axis are for grains of all orientations side by side. In so low a symmetry the axes are the conductivity's principal ones, which are found anew at each doping and temperature.", "While one sign of carrier conducts, the coefficient depends on how the relaxation time changes with energy, and not on its length. The second set of values has scattering in proportion to the density of states, which in doped crystals missed measurements by more, nearly always falling short, and sometimes had the wrong sign.", "The highest power factor is sought among the dopings of 10¹⁷ to 10²¹ per cm³ that give the coefficient the carriers' own sign, and leave the Fermi level within 0.5 eV of the gap.", "Doping only moves the Fermi level in the static crystal's bands, which is crude at 10²¹ per cm³. Phonon drag and polarons are left out, and whether the crystal can be so doped or so heated isn't calculated.", "The remaining notes are on the crystal's structure and ground state.", "The gap in r²SCAN is typically 20 to 30% too narrow, by our tests."], "caution": "Some of these results are doubtful; see the notes after them.", "values": {"net_doping_per_cm3": [1e+18, 1e+19, 1e+20, 1e+21], "seebeck_coefficient_microvolt_per_K": {"300 K": [-412, -221, -73, null], "600 K": [-502, -306, -130, null], "900 K": [-555, -358, -172, null]}, "seebeck_coefficient_with_scattering_by_density_of_states_microvolt_per_K": {"300 K": [-368, -180, -48, null], "600 K": [-455, -261, -93, null], "900 K": [-506, -310, -129, null]}, "seebeck_coefficient_by_axis_microvolt_per_K": {"best conducting": {"300 K": [-412, -221, -73, null], "600 K": [-502, -306, -130, null], "900 K": [-555, -358, -173, null]}, "second": {"300 K": [-412, -221, -73, null], "600 K": [-502, -307, -131, null], "900 K": [-556, -359, -174, null]}, "third": {"300 K": [-412, -220, -72, null], "600 K": [-502, -306, -130, null], "900 K": [-554, -356, -170, null]}}, "conductivity_over_relaxation_time_1e18_per_ohm_m_s": {"300 K": [0.052, 0.52, 5.0, null], "600 K": [0.051, 0.51, 4.9, null], "900 K": [0.049, 0.49, 4.8, null]}, "conductivity_over_relaxation_time_by_axis_1e18_per_ohm_m_s": {"best conducting": {"300 K": [0.054, 0.54, 5.2, null], "600 K": [0.053, 0.53, 5.1, null], "900 K": [0.051, 0.51, 5.0, null]}, "second": {"300 K": [0.052, 0.52, 5.0, null], "600 K": [0.051, 0.51, 4.9, null], "900 K": [0.049, 0.49, 4.8, null]}, "third": {"300 K": [0.05, 0.5, 4.8, null], "600 K": [0.049, 0.49, 4.7, null], "900 K": [0.047, 0.47, 4.6, null]}}, "fermi_level_above_the_conduction_band_bottom_eV": {"300 K": [-0.06, 0.01, 0.14, null], "600 K": [-0.17, -0.05, 0.12, null], "900 K": [-0.31, -0.12, 0.1, null]}, "conductivity_mass_in_electron_masses": {"300 K": [0.54, 0.54, 0.56, null], "600 K": [0.55, 0.56, 0.57, null], "900 K": [0.57, 0.57, 0.59, null]}, "seebeck_mass_in_electron_masses": {"300 K": [0.53, 0.53, 0.54, null], "600 K": [0.54, 0.54, 0.54, null], "900 K": [0.54, 0.54, 0.54, null]}, "highest_power_factor_over_relaxation_time_1e10_W_per_m_K2_s": {"300 K": 3.0, "600 K": 8.3, "900 K": 15}, "doping_at_that_power_factor_per_cm3": {"300 K": 3e+19, "600 K": 9e+19, "900 K": 2e+20}, "seebeck_coefficient_at_that_power_factor_microvolt_per_K": {"300 K": -134, "600 K": -135, "900 K": -140}, "gap_of_these_bands_eV": 6.18}, "structure": {"cell": {"a": 5.524, "b": 7.889, "c": 9.917, "alpha": 75.34, "beta": 76.34, "gamma": 87.4}, "sites": [["Cs", "2i", 0.1919, 0.2514, 0.0885], ["Li", "2i", 0.3537, 0.1123, 0.7092], ["N", "2i", 0.1352, 0.605, 0.3489], ["N", "2i", 0.1507, 0.8444, 0.5512], ["H", "2i", 0.0224, 0.4655, 0.6391], ["H", "2i", 0.1099, 0.7731, 0.4857], ["H", "2i", 0.1926, 0.9708, 0.4945], ["H", "2i", 0.2827, 0.5244, 0.3606], ["S", "2i", 0.1976, 0.7429, 0.1882], ["S", "2i", 0.3941, 0.7595, 0.6127], ["O", "2i", 0.0237, 0.1481, 0.8138], ["O", "2i", 0.2439, 0.6482, 0.0764], ["O", "2i", 0.3234, 0.5784, 0.6866], ["O", "2i", 0.3858, 0.2271, 0.507], ["O", "2i", 0.4173, 0.8417, 0.1849], ["O", "2i", 0.4265, 0.867, 0.708]], "relaxed_in": "r²SCAN", "starting_structure": "a measured one from the Crystallography Open Database"}, "ground_state": {"method": "r²SCAN", "program": "dft", "energy_above_hull_meV_per_atom": 73, "magnetic_order": "none"}, "notes_on_the_results": {"notes": ["The bands have a gap of 6.18 eV, against a gap of 6.18 eV without spin–orbit coupling.", "Within 0.3 eV of their bottom, the conduction bands have minima at Γ (one valley).", "The sums count the calculated bands' states within 1.2 eV of the band edges, with BoltzTraP2's limit on the Fermi function's argument (fd._FD_XMAX) set to 60. For the second set, our script finds the mean squared velocity at each energy in bins of 0.005 meV, on up to eight randomly shifted k-meshes.", "BoltzTraP2 interpolated the bands from 556 k-points that symmetry leaves distinct, and misses further points near the edges by about 1 meV. The crystal's lattice planes lie up to 9.3 Å apart, so each k-point near a band edge was put on a line of 12 across the zone, at right angles to those planes. As a check, the sums were repeated with lines of half as many, and with a Fourier series that is smoother from one line to the next, each time with other random shifts. That changes the given tables of Seebeck coefficients and conductivities by 1% or less, with a coefficient's size taken as at least 86 μV/K and at most 500.", "A null Seebeck coefficient at one doping is where the Fermi level would lie over 0.5 eV beyond the gap, which wasn't calculated."]}, "run_times": {"this_property": ["r²SCAN+SOC single point with band energies, 3 runs (32 atoms, 24 k-points): from 33 s (bands at 50 k-points) to 68 s (bands at 43 k-points) on 16 vCPUs, summing to 2.5 min.", "r²SCAN+SOC single point with band energies, 2 runs (32 atoms, 24 k-points, bands at 199 k-points): 1.9 to 3.0 min each on 16 vCPUs (Intel Xeon).", "BoltzTraP2, band interpolation and Boltzmann transport, 3 runs (32 atoms, 10 bands): from 14 s to 15 s (both of those: 556 irreducible k-points) on 4 vCPUs (AMD EPYC), summing to 43 s.", "BoltzTraP2, band interpolation and search for valleys (32 atoms, 10 bands, 164 irreducible k-points): 2 s on 4 vCPUs (AMD EPYC).", "Together these used 2.0 vCPU-hours."]}}